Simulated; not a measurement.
{"formula": "Ba2MgZn", "space_group": "P4/mmm", "property": "plasma frequency and Fermi velocity", "method": {"name": "r²SCAN", "program": "The DFT code and BoltzTraP2 26.3.1", "known_error": "In our tests on 28 metals, its plasma frequencies missed the measured ones by 13% in the median and were mostly too high, most of all in the magnets Fe and FeSn, at 1.7 and 2.6 times the measured."}, "notes": ["BoltzTraP2 interpolated the bands from 324 irreducible k-points. The sums over the Fermi surface are at 300 K, without spin–orbit coupling. The plasma frequency is Drude's, unscreened. All electrons are taken to have one mean free path λ, which isn't calculated. Correlations that make electrons heavier are left out."], "structure": {"cell": {"a": 4.168, "c": 8.661}, "sites": [["Ba", "2g", 0, 0, 0.2744], ["Mg", "1c", 0.5, 0.5, 0], ["Zn", "1d", 0.5, 0.5, 0.5]], "relaxed_in": "r²SCAN", "starting_structure": "a calculated one from the Alexandria database"}, "values": {"plasma_frequency_eV": 3.8, "rms_fermi_velocity_1e5_m_per_s": 5.45, "resistivity_times_mean_free_path_1e-16_ohm_m2": 19.1, "lowest_plasma_frequency_eV": 3.12, "highest_plasma_frequency_eV": 4.1, "resistivity_times_mean_free_path_along_best_axis_1e-16_ohm_m2": 16.7, "resistivity_times_mean_free_path_along_worst_axis_1e-16_ohm_m2": 26.7}, "ground_state": {"method": "r²SCAN", "program": "dft", "energy_above_hull_meV_per_atom": 35, "magnetic_order": "none"}, "notes_on_the_results": {"notes": ["The plasma frequency is 4.10 eV in the ab plane and 3.12 along c, with a root mean square of 3.80. On their own k-mesh, these sums have 0.70 states per eV and atom at the Fermi level.", "The resistivity times λ is 16.7 × 10⁻¹⁶ Ω m² in the ab plane and 26.7 along c, with a harmonic mean of 19.1."]}, "run_times": {"this_property": ["r²SCAN single point with band energies, 5 runs (4 atoms, 294 k-points): from 8 s (bands at 60 k-points) to 15 s (bands at 320 k-points) on 4 vCPUs (AMD EPYC), summing to 60 s.", "BoltzTraP2, band interpolation and Boltzmann transport, 3 runs (4 atoms, 5 bands): from 5 s (60 irreducible k-points) to 6 s (324 irreducible k-points) on 4 vCPUs (AMD EPYC), summing to 17 s.", "Together these used 5.1 vCPU-minutes."]}}